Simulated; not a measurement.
{"formula": "CaNb2O6", "space_group": "Pbcn", "property": "orbital make-up of the electronic states", "method": {"name": "r²SCAN, with Löwdin's projections of the states", "program": "our DFT code", "known_error": "In our tests on 61 crystals, our DFT code and VASP agreed within 0.05 eV on a centre and 1 point on a share nine times in ten, but another choice of orbitals often changes a share by 10 to 60% of itself, and typically moves a centre by 0.1 eV, or by 0.3 for an early metal's d and 0.7 for a metal's p."}, "notes": ["Our DFT code projects the states on free atoms' orbitals, made orthogonal by Löwdin's method, and our own script averages over energy, so counts and shares are approximate.", "A shell's centre is the mean energy of the middle 80% of its filled states, over all its element's atoms, and its marks are the means around their 10% and 90% points. Its count includes its share of the bonds, so a formally empty shell has one too.", "What a shell has below the lowest energy that is counted, as in the 2s bands of N, O and F, is left out, so its count can be short.", "Energies are from the valence-band top, and states are counted down to −12 eV. A shell may have gaps between its marks, so its centre is a mean and needn't be a level. Weight in a distant band can pull a mark far out, and the centre too.", "The shares of the highest filled and the lowest empty state are means over any states that are degenerate with them. Those within 0.3 eV can differ, since a flatter band nearby can outweigh that state.", "The rest of the states lies in shells that aren't named, such as most elements' outer s, or in no orbital, as between the atoms. Most metals' empty p shells aren't projected on, so their neighbours' counts and shares take in part of that weight.", "The empty d shell of Ca is projected on for the shares, and not for the counts.", "The d shell of Ca is wide enough to take in part of the neighbours' states, so its weight in the filled states can be too high.", "The remaining notes are on the crystal's structure and ground state.", "In a wide-gap oxide of Ti, V, Nb, Ta, Mo or W, the gap in r²SCAN is typically 0 to 15% below the measured edge of absorption, by our tests."], "structure": {"cell": {"a": 15.001, "b": 5.784, "c": 5.218}, "sites": [["Ca", "4c", 0, 0.2221, 0.25], ["Nb", "8d", 0.1651, 0.3138, 0.7009], ["O", "8d", 0.0884, 0.0986, 0.5954], ["O", "8d", 0.0997, 0.4304, 0.9916], ["O", "8d", 0.243, 0.3599, 0.3766]], "relaxed_in": "r²SCAN", "starting_structure": "a measured one from the Crystallography Open Database"}, "values": {"filled_shells": {"Nb 4d": {"electrons_per_atom": 2.5, "centre_eV": -3.15, "lower_mark_eV": -4.4, "upper_mark_eV": -1.4}, "O 2p": {"electrons_per_atom": 4.9, "centre_eV": -1.83, "lower_mark_eV": -4.0, "upper_mark_eV": -0.3}}, "shares_within_0.3_eV_of_the_valence_band_top_percent": {"O 2p": 96, "Nb 4d": 1, "Ca 3d": 1, "the rest": 2}, "shares_within_0.3_eV_of_the_conduction_band_bottom_percent": {"Nb 4d": 78, "O 2p": 16, "Ca 3d": 1, "the rest": 4}, "shares_of_the_highest_filled_state_percent": {"O 2p": 97, "Nb 4d": 1, "the rest": 2}, "shares_of_the_lowest_empty_state_percent": {"Nb 4d": 80, "O 2p": 16, "the rest": 4}}, "ground_state": {"method": "r²SCAN", "program": "our DFT code", "energy_above_hull_meV_per_atom": 0, "magnetic_order": "none"}, "run_times": {"this_property": ["Our DFT code, r²SCAN single point with density of states, 2 runs (36 atoms, 75 k-points, 440-point k-mesh for the density of states): 69 to 77 s each on 16 vCPUs (AMD EPYC).", "Of these, the runs added for the analysis of the shells used 18 vCPU-minutes.", "Of these, the runs added for the analysis of the band edges used 21 vCPU-minutes."]}}